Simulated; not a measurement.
{"formula": "TiSnO3", "space_group": "P2_1/m", "property": "surface energy and band edges", "of": {"face": "(1 0 0)", "termination": "Sn, with O at 0.63 Å beneath it as cut"}, "method": {"name": "r²SCAN+rVV10 on a slab, with HSE06 for the band edges that are marked so", "program": "dft", "known_error": "In our tests on ten faces, ionisation energies were on average 0.4 eV off in HSE06 and 0.8 in r²SCAN, and up to 1.1 and 1.7 too low (MgO), and seven faces' affinities 0.3 and 0.4 eV off on average, and up to 0.9 and 1.2; the surface energy is untested."}, "notes": ["The band edges are the crystal's own, and leave out the face's states in the gap.", "Layers, chains or molecules can stay where the learned potential left them, with forces under the limit, so the outer atoms' moves are unsure.", "The cut breaks only long contacts, 16.3 Sn–O (2.75 Å) per nm², for the two new faces together.", "The slab is bare and stoichiometric. A learned potential (PET-OMat) chose its cut and starting positions, from which r²SCAN+rVV10 relaxed it, with its middle held. A reconstruction may have been missed.", "The values leave out spin–orbit coupling.", "The remaining notes are on the crystal's structure and ground state.", "The gap in r²SCAN+rVV10 is typically 20 to 30% too narrow, by our tests."], "values": {"surface_energy_J_per_m2": 0.35, "ionisation_energy_eV": 5.31, "electron_affinity_eV": 3.08, "ionisation_energy_hse06_eV": 5.58, "electron_affinity_hse06_eV": 2.49, "gap_at_face_eV": 2.11, "empty_surface_states_below_conduction_bottom_eV": 0.11, "tensile_surface_stress_averaged_over_directions_N_per_m": 0.0, "outer_atoms_move_out_from_slab_middle_A": {"Sn": -0.01}}, "structure": {"cell": {"a": 6.151, "b": 3.658, "c": 6.702, "beta": 111.4}, "sites": [["Ti", "2e", 0.0178, 0.25, 0.1936], ["Sn", "2e", 0.4196, 0.25, 0.7225], ["O", "2e", 0.0532, 0.25, 0.902], ["O", "2e", 0.3091, 0.25, 0.3865], ["O", "2e", 0.8059, 0.25, 0.3269]], "relaxed_in": "r²SCAN+rVV10", "starting_structure": "a calculated one from the Alexandria database", "slab": {"atoms": 40, "thickness_A": 22.9, "surface_cell": {"a": 3.66, "b": 6.7, "gamma": 90.0}}}, "ground_state": {"method": "r²SCAN+rVV10", "program": "dft", "energy_above_hull_meV_per_atom": 68, "magnetic_order": "none"}, "notes_on_the_results": {"notes": ["The remaining notes are on the crystal's structure and ground state.", "Another structure of this formula, one from the Materials Project in space group R-3, lies 41 meV per atom below the crystal."]}, "run_times": {"this_property": ["The learned potential PET-OMat, first guess at the structure, which DFT may not use (10 atoms): 9 s on 4 vCPUs (AMD EPYC).", "The learned potential PET-OMat, screening and relaxations of candidate slabs, 3 runs (at most 128 atoms): from 97 s (1 face) to 5.3 min (13 faces) on 16 vCPUs, summing to 9.1 min.", "r²SCAN+rVV10 relaxation in a fixed cell, 6 runs (cell with vacuum): from 15 s (30 atoms, 15 k-points, 6 steps) to 56 s (60 atoms, 9 k-points, 8 steps) on 16 vCPUs, summing to 3.0 min.", "r²SCAN+rVV10 single point, 8 runs (cell with vacuum): from 11 s (30 atoms, 18 k-points) to 28 s (70 atoms, 9 k-points) on 16 vCPUs, summing to 2.2 min.", "r²SCAN+rVV10 single point, 4 runs: from 7 s (10 atoms, 90 k-points) to 17 s (30 atoms, 8 k-points, cell with vacuum) on 4 vCPUs (AMD EPYC), summing to 40 s.", "r²SCAN+rVV10 single point with band energies, 3 runs (cell with vacuum): from 26 s (40 atoms, 18 k-points, bands at 26 k-points) to 67 s (70 atoms, 9 k-points, bands at 20 k-points) on 16 vCPUs, summing to 2.4 min.", "r²SCAN+rVV10 single point with band energies, 2 runs (10 atoms, bands at 1 k-point): 6 s (48 k-points) and 8 s (80 k-points) on 4 vCPUs (AMD EPYC).", "HSE06 single point with band energies (10 atoms, 80 k-points, bands at 5 k-points): 18 s on 16 vCPUs (AMD EPYC).", "HSE06 single point, 3 runs (cell with vacuum): from 28 s (40 atoms, 4 k-points) to 47 s (50 atoms, 4 k-points) on 16 vCPUs (AMD EPYC), summing to 1.8 min.", "Together these used 5.1 vCPU-hours.", "These runs were for 3 cuts of its faces together."]}}